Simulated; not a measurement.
{"formula": "Sr2Pd2Zn3", "space_group": "C2/m", "property": "electric field gradients and quadrupole couplings", "method": {"name": "r²SCAN", "program": "our DFT code", "known_error": "In our tests on 74 crystals, 83 quadrupole couplings of various elements lay typically 10% from the measured ones, and within 25% four times in five, though small ones can be far off."}, "notes": ["The gradients are for atoms at rest. Vzz is the tensor's principal value of largest size. A coupling is the size of eQVzz/h, for the isotope's tabulated quadrupole moment Q (Stone, IAEA, INDC(NDS)-0833, 2021). A site's number counts its element's sites in the structure's order.", "The gradient at Pd is what is left of large parts that cancel. In our repeats of gradients over 0.3 × 10²¹ V/m² that passed our other checks, our DFT code's and VASP's sizes differed by over a quarter at 3 of 36 sites of Pd and 12 of 55 of Pt."], "caution": "Some of these results are doubtful; see the notes after them.", "structure": {"cell": {"a": 10.99, "b": 4.128, "c": 7.546, "beta": 116.96}, "sites": [["Sr", "4i", 0.3656, 0, 0.2382], ["Pd", "4i", 0.3702, 0, 0.7982], ["Zn", "2a", 0, 0, 0], ["Zn", "4i", 0.1604, 0, 0.4338]], "relaxed_in": "r²SCAN", "starting_structure": "a calculated one from the Alexandria database"}, "values": {"sites": {"Sr": {"Vzz_1e21_V_per_m2": -6.96, "asymmetry": 0.4, "isotope": "87Sr", "quadrupole_coupling_size_MHz": 51.3, "highest_NQR_line_MHz": 8.44}, "Pd": {"Vzz_1e21_V_per_m2": 10.6, "asymmetry": 0.69, "isotope": "105Pd", "quadrupole_coupling_size_MHz": 169, "highest_NQR_line_MHz": 47.1}, "Zn1": {"Vzz_1e21_V_per_m2": 8.13, "asymmetry": 0.31, "Vzz_axis": "at 88° to its shortest bond (to Pd)", "isotope": "67Zn", "quadrupole_coupling_size_MHz": 24.0, "highest_NQR_line_MHz": 7.07}, "Zn2": {"Vzz_1e21_V_per_m2": 5.68, "asymmetry": 0.46, "Vzz_axis": "at 72° to its shortest bond (to Pd)", "isotope": "67Zn", "quadrupole_coupling_size_MHz": 16.7, "highest_NQR_line_MHz": 4.84}}}, "ground_state": {"method": "r²SCAN", "program": "our DFT code", "energy_above_hull_meV_per_atom": 3, "magnetic_order": "none"}, "notes_on_the_results": {"notes": ["At Sr and Pd, a coarser mesh of k-points may change the gradient by up to a quarter, or by 0.04 × 10²¹ V/m² where it is small."]}, "run_times": {"this_property": ["Our DFT code, r²SCAN single point with electric field gradients, 2 runs (7 atoms): 16 s (2,673 k-points) and 16 s (1,323 k-points) on 16 vCPUs (AMD EPYC)."]}}